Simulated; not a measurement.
{"formula": "Y2Pt4AuGa3", "space_group": "P-4m2", "property": "optical response and colour of a metal", "method": {"name": "r²SCAN", "program": "dft", "known_error": "In our tests on 21 metals, its reflectance near 633 nm missed the measured one by 4 percentage points in the median, but by 19 to 28 in copper, TiN and AuAl₂, and in an earlier test by 38 in VN."}, "notes": ["The spectrum is that of independent particles, without local fields or spin–orbit coupling. The free electrons' damping isn't calculated, but taken as 0.1 eV. The transitions between bands are smeared by 0.1 eV, and their lifetimes, which would smooth peaks and dips, are left out.", "A reflectance is a flat surface's at normal incidence, and the colour is that of its mirror reflection in daylight. They and ε are means over polarisations. The film is free-standing and has that mean ε, and the sunlight is AM1.5G. The sphere is far smaller than the wavelength, and a value for a range is a mean over photon energy. The dip is the lowest clear local minimum from 390 to 750 nm, and its place is only rough.", "The lowest plasmon is taken as the first energy at which ε₁ rises through zero with an ε₂ under 2, or under 5 if that zero is sharp. The strongest peak of energy loss can lie far higher. Over 8 eV ε₁ often grazes zero, so the plasmon can be many eV wide, and another zero could have counted. Its energy hasn't been tested against measurement."], "values": {"unscreened_plasma_energy_of_free_electrons_eV": 4.2, "least_unscreened_plasma_energy_over_polarisations_eV": 3.83, "polarisation_of_plasmon_and_onset": "across c", "lowest_plasmon_eV": 13.41, "interband_onset_eV": null, "reflectance_percent": {"450 nm": 40, "550 nm": 50, "633 nm": 59, "650 nm": 61}, "permittivity_at_633_nm": {"ε1": -6.7, "ε2": 12}, "dip_in_reflectance": {"wavelength_nm": 400, "reflectance_percent": 38}, "interband_ε2": {"0.5 eV": 101, "0.75 eV": 56, "1 eV": 37, "1.25 eV": 31, "1.5 eV": 21, "2 eV": 12, "3 eV": 9.0, "5 eV": 7.5}, "plasmonic_quality_−ε1/ε2_at_633_nm": 0.55, "colour_CIELAB": {"L*": 77, "a*": 3, "b*": 11, "C*": 12}, "sunlight_absorbed_by_an_opaque_piece_percent": 38, "daylight_through_a_10_nm_film_percent": 38, "width_of_hyperbolic_range_eV": 0.0, "absorption_of_a_small_sphere_in_water_um2_per_um3": {"400 to 700 nm": 23, "700 to 1350 nm": 5.0}, "mean_interband_ε2_from_800_to_2500_nm": 44}, "structure": {"cell": {"a": 4.013, "c": 11.571}, "sites": [["Y", "2g", 0, 0.5, 0.2557], ["Pt", "1a", 0, 0, 0], ["Pt", "1b", 0.5, 0.5, 0], ["Pt", "2g", 0, 0.5, 0.6618], ["Au", "1c", 0.5, 0.5, 0.5], ["Ga", "1d", 0, 0, 0.5], ["Ga", "2g", 0, 0.5, 0.8711]], "relaxed_in": "r²SCAN", "starting_structure": "a calculated one from the Alexandria database"}, "ground_state": {"method": "r²SCAN", "program": "dft", "energy_above_hull_meV_per_atom": 63, "magnetic_order": "none"}, "notes_on_the_results": {"notes": ["The free electrons' plasma energy is 4.20 eV (4.4 across c and 3.8 along c). The plasmon is given for light polarised across c, where the crystal conducts best. That polarisation's ε₁ first rises through zero at 3.05 eV, but with an ε₂ of 9.0 that is too damped to count as a plasmon. The lowest zero that is sharp, or has little loss, is the plasmon at 13.41 eV.", "For light polarised across c, the ε₂ of the transitions between bands is already over 1 at 0.3 eV, the lowest energy that is looked at, so no onset is given. A clear window, in which it stays under 1 just above the plasmon, is looked for only where the plasmon lies under 5 eV.", "At 633 nm, depending on the polarisation, it reflects 60% across c and 57% along c, a contrast of 3 points.", "The absorption of a small sphere of it in water has no strong, clear peak between 0.5 and 5 eV, but rises to 65 μm² per μm³ by 5 eV. The sphere's plasmon needs ε₁ near −3.5 and a small ε₂.", "From 2.56 eV to 3.05 eV, ε₁ is negative for one polarisation and positive for another, and that is the widest of several such stretches. But to count as hyperbolic it has to be larger in size than ε₂ in both, and no such range is 0.05 eV wide. Within that stretch it comes nearest at 2.62 eV, where ε is −1.2 + 11i across c and 0.89 + 7.4i along c."]}, "run_times": {"this_property": ["r²SCAN single point with independent-particle optics (10 atoms, 324 k-points, 162-point k-mesh for the optics, 165 bands, k·p interpolation between the k-points): 76 s on 4 vCPUs (AMD EPYC)."]}}